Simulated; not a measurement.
{"formula": "Hg4MnTe5", "space_group": "I-4", "property": "electric field gradients and quadrupole couplings", "method": {"name": "r²SCAN+rVV10", "program": "dft", "known_error": "These runs use the DFT code's usual PAW data, as the ground state did."}, "notes": ["The gradients are for atoms at rest. Vzz is the tensor's principal value of largest size. A coupling is the size of eQVzz/h, for the isotope's tabulated quadrupole moment Q (Stone, IAEA, INDC(NDS)-0833, 2021). A site's number counts its element's sites in the structure's order.", "Spin–orbit coupling is left out, which can move the gradients at and beside Hg and Te. In our tests it moved some heavy elements' by next to nothing, and Bi's in Bi₂Se₃ by over half.", "We haven't compared a gradient at Hg with measurement, so the known error doesn't cover it.", "The gradients are those of the magnetic state, whose order, uneven filling of the orbitals or slight distortion can give a site a gradient or an asymmetry that the structure's symmetry forbids. Where it makes a site's atoms differ, the largest is given. An NQR line leaves out the hyperfine field of that order, which would split it.", "The remaining notes are on the crystal's structure and ground state.", "The ground state's band edges weren't searched for again with spin–orbit coupling, so its gap with that may be too wide. The ground state's two gaps alone don't show whether spin–orbit coupling has inverted the bands.", "r²SCAN+rVV10 can choose the wrong magnetic order, or give one to a crystal that really has none."], "caution": "The crystal's structure or ground state is in some doubt; see the notes after the results.", "values": {"sites": {"Hg": {"Vzz_1e21_V_per_m2": -1.61, "asymmetry": 0.52, "Vzz_axis": "at 25° to its shortest bond (to Te)", "isotope": "201Hg", "quadrupole_coupling_size_MHz": 15.1, "highest_NQR_line_MHz": 7.87}, "Mn": {"Vzz_1e21_V_per_m2": 0.159, "asymmetry": 0.0, "isotope": "55Mn", "quadrupole_coupling_size_MHz": 1.27, "highest_NQR_line_MHz": 0.382}, "Te1": {"Vzz_1e21_V_per_m2": -0.033, "asymmetry": 0.0}, "Te2": {"Vzz_1e21_V_per_m2": -14.9, "asymmetry": 0.11}}}, "structure": {"cell": {"a": 10.235, "c": 6.471}, "sites": [["Hg", "8g", 0.0994, 0.2975, 0.5013], ["Mn", "2a", 0, 0, 0], ["Te", "2c", 0, 0.5, 0.25], ["Te", "8g", 0.0969, 0.8056, 0.7599]], "relaxed_in": "r²SCAN+rVV10", "starting_structure": "a calculated one, made by putting other elements into a structure from the Materials Project or the Crystallography Open Database and relaxing it with the learned potential PET-OMat"}, "ground_state": {"method": "r²SCAN+rVV10", "program": "dft", "energy_above_hull_meV_per_atom": 9, "magnetic_order": "antiferromagnetic"}, "notes_on_the_results": {"notes": ["The remaining notes are on the crystal's structure and ground state.", "Calculated moments can open a gap as narrow as this crystal's in one that is really a metal, as r²SCAN's do in TaSe₂, though a real gap may also be wider."]}, "run_times": {"this_property": ["r²SCAN+rVV10 single point with electric field gradients (20 atoms, 128 k-points, spin-polarised): 48 s on 16 vCPUs (Intel Xeon)."]}}